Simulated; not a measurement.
{"formula": "K2NiCl5", "space_group": "I4mm", "property": "band gap", "method": {"name": "HSE06, without phonons or spin–orbit coupling", "program": "dft", "known_error": "In our tests on 44 magnetic insulators of 3d metals, HSE06 missed the measured gap, mostly an edge of absorption, by 0.7 eV on average, and was usually too wide."}, "notes": ["The least direct gap is taken within one spin.", "HSE06 can hold up moments and open a false gap in a compound that is really a metal, as many with one d electron or a mixed valence are.", "Coordinates of k are in the reciprocal axes of the conventional cell.", "The remaining notes are on the crystal's structure and ground state.", "r²SCAN+U+rVV10 can choose the wrong magnetic order, or give one to a crystal that really has none."], "caution": "The crystal's structure or ground state is in some doubt; see the notes after the results.", "values": {"band_gap_eV": 1.36, "gap_type": "indirect", "valence_top_at": "zone-boundary point k = (0.5, 0, 0.5)", "conduction_bottom_at": "zone-boundary point k = (0.5, 0.5, 0.5)", "least_direct_gap_eV": 1.43, "least_direct_gap_at": "zone-boundary point k = (0.5, 0.5, 0)", "sizes_of_the_largest_moments_within_atomic_spheres_μB": {"Ni": 1.03}}, "structure": {"cell": {"a": 6.984, "c": 8.663}, "sites": [["K", "4b", 0, 0.5, 0], ["Ni", "2a", 0, 0, 0.2201], ["Cl", "2a", 0, 0, 0.9573], ["Cl", "8c", 0.2243, 0.2243, 0.254]], "relaxed_in": "r²SCAN+U+rVV10 (U = 2.4 eV on Ni)", "starting_structure": "a calculated one from the Alexandria database"}, "ground_state": {"method": "r²SCAN+U+rVV10", "program": "dft", "energy_above_hull_meV_per_atom": 88, "band_gap_eV": 0.52, "magnetic_order": "ferromagnetic"}, "notes_on_the_results": {"notes": ["Both edges belong to the majority spin.", "The remaining notes are on the crystal's structure and ground state.", "Another structure of this formula, one from Alexandria in space group P4/mmm, lies 10 meV per atom below the crystal."]}, "run_times": {"this_property": ["HSE06 single point with band energies (8 atoms, 45 k-points, bands at 4 k-points, spin-polarised): 35 s on 16 vCPUs (Intel Xeon)."]}}